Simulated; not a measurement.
{"material": "amorphous Sn₇₆Zn₁₄In₁₀ oxide", "nominal_atomic_percent": {"In": 3.56, "O": 64.41, "Sn": 27.05, "Zn": 4.98}, "how_its_cells_were_made": "The learned potential PET-MAD-S 1.6 cooled 6 melts of about 101 atoms (starting temperature 3400 to 3800 K) at 74 to 84 K/ps, with its pressure corrected to DFT's, to 45% of their starting temperature, and then to 300 K in a few ps. VASP, in r²SCAN+rVV10 without spin, then relaxed each glass's atoms and volume at 0 K. Springs kept the hot anions from pairing. So fast a quench leaves more disorder than a real glass has, and the composition may really crystallise or unmix.", "cell": "Number 6 of 6. One cell's values scatter about the glass's.", "atoms_in_the_cell": {"In": 4, "O": 65, "Sn": 27, "Zn": 5}, "structure": {"method": "A learned potential's quench, last relaxed in r²SCAN+rVV10 by our DFT code.", "cubic_cell_side_angstrom": 10.822, "positions_angstrom": {"In": [[5.41, 6.13, 5.76], [1.81, 0.76, 3.47], [3.1, 8.32, 8.97], [8.46, 2.85, 5.17]], "O": [[7.85, 4.77, 6.25], [9.82, 9.34, 1.47], [5.79, 7.51, 7.39], [0.68, 0.15, 5.09], [6.68, 7.74, 4.78], [7.58, 5.6, 9.2], [9.51, 1.07, 7.4], [7.38, 0.16, 10.12], [2.34, 8.12, 7.04], [0.04, 6.56, 1.8], [10.82, 9.3, 6.95], [4.11, 3.65, 2.36], [8.11, 9.84, 6.68], [6.31, 3.73, 1.08], [5.23, 3.86, 8.04], [7.24, 9.97, 2.5], [1.34, 7.77, 4.37], [8.92, 4.35, 0.87], [4.92, 8.68, 9.85], [8.48, 7.09, 2.83], [1.31, 0.93, 7.56], [2.69, 5.77, 1.53], [9.51, 9.22, 4.18], [1.73, 8.39, 10.62], [5.57, 1.04, 1.09], [0.46, 4.59, 10.63], [3.31, 10.23, 7.92], [2.33, 5.07, 4.52], [1.54, 9.28, 2.34], [7.58, 2.55, 9.28], [5.7, 10.49, 4.96], [8.69, 1.71, 1.46], [3.02, 10.14, 4.75], [8.91, 0.98, 4.39], [7.1, 7.84, 0.56], [5.69, 5.95, 2.43], [6.12, 1.9, 3.78], [10.34, 6.93, 9.74], [10.47, 2.0, 9.93], [3.71, 3.71, 10.54], [5.01, 5.95, 9.99], [0.01, 3.81, 2.67], [7.15, 2.18, 6.72], [2.23, 0.46, 10.55], [7.91, 8.53, 9.0], [2.5, 6.27, 9.35], [2.27, 2.58, 4.18], [1.87, 2.68, 1.36], [9.13, 7.09, 6.89], [9.58, 4.13, 8.28], [0.84, 5.76, 7.08], [3.86, 1.94, 6.44], [3.9, 7.32, 4.88], [9.96, 5.96, 4.52], [4.84, 8.91, 2.58], [3.62, 5.45, 6.84], [5.3, 4.27, 4.96], [5.94, 10.66, 7.74], [3.55, 0.58, 2.35], [10.36, 3.27, 6.05], [7.98, 4.03, 3.53], [10.18, 9.78, 9.75], [4.51, 1.39, 9.66], [2.13, 3.23, 8.34], [0.17, 0.77, 1.95]], "Sn": [[1.3, 6.41, 0.13], [10.73, 8.13, 2.99], [7.13, 3.98, 7.95], [5.46, 0.13, 2.96], [6.23, 9.18, 6.33], [6.0, 3.82, 3.15], [9.8, 8.31, 8.35], [0.11, 2.5, 8.01], [2.17, 6.52, 5.85], [10.69, 2.75, 0.9], [3.56, 4.69, 8.73], [7.7, 0.71, 8.15], [9.37, 5.24, 2.68], [4.59, 5.07, 0.91], [0.77, 10.1, 0.37], [2.1, 4.07, 2.86], [1.9, 10.02, 6.46], [9.91, 5.25, 6.44], [3.1, 8.55, 3.56], [6.39, 7.32, 9.51], [6.61, 7.81, 2.51], [9.43, 5.18, 9.97], [3.16, 1.42, 8.21], [9.73, 10.57, 5.79], [3.55, 1.78, 0.65], [9.07, 0.07, 2.61], [7.11, 2.05, 0.32]], "Zn": [[5.38, 10.48, 9.7], [8.62, 7.45, 4.99], [5.54, 1.49, 5.75], [3.37, 3.58, 5.52], [8.38, 9.31, 10.79]]}}, "density": {"method": "The volume that VASP's r²SCAN+rVV10 gave after the learned potential's quench.", "known_error": "It was 4% from the measured density (root mean square) in 45 oxide glasses and dense films.", "g_per_cm3": 6.59}, "thermal_conductivity": {"method": "Calculated by the harmonic theory of Allen and Feldman, in r²SCAN+rVV10 without spin, by our plane-wave PAW DFT code. That relaxed the cell's atoms again at its volume, to 0.003 eV/Å, and found its force constants by perturbation theory, at 500 eV and Γ. They were interpolated to 4×4×4 wavevectors, with the long-ranged forces of the Born charges. A mode's diffusivity sums its couplings to the others by the heat flux, and we gave that sum's delta function a Gaussian's standard deviation of 1 meV, which is four spacings of the lower half of the modes. The modes have Bose–Einstein statistics, and the structure is frozen at every temperature. Anharmonicity, the long free paths of sound waves, any electrons' heat and a film's interfaces are left out.", "known_error": "It usually reads low, and it failed its check on films. For about 55 bulk oxide glasses at room temperature, it gave a median 0.8 of the measured value, and 0.65 to 1.1 for eight in ten. About a quarter of those were measured as diffusivities, which we multiplied by our own heat capacities. For 19 oxide and nitride films the median was 0.8 too, but that range was 0.5 to 1.6, and it predicted the changes between one laboratory's films no better than assuming none. In–Zn and In–Ga–Zn oxides read 0.45 to 0.75, and no oxide of Hf or Zr could be checked. Other temperatures are nearly unchecked, and the cold values can be much lower still, as Si₃N₄'s was at 100 K.", "at_300_k_w_per_m_k": 0.84, "along_x_y_and_z_at_300_k_w_per_m_k": [0.798, 0.882, 0.84], "by_temperature_w_per_m_k": {"100 K": 0.461, "150 K": 0.614, "200 K": 0.717, "250 K": 0.789, "300 K": 0.84, "400 K": 0.902, "500 K": 0.936, "600 K": 0.956}}, "dielectric_response": {"method": "Perturbation theory in r²SCAN+rVV10 by our DFT code, on a shifted 2×2×2 mesh, with the ions' part from the harmonic modes at Γ. One soft mode can dominate that part in a cell.", "known_error": "These weren't themselves checked against measurements. In 356 oxide cells both constants were a median 2% above those of a method in VASP, whose static constant erred by about 25% against measured oxides. That one was 1.6 to 1.8 times too high for five of nine films with much La or Zr, and only 0.4 to 0.6 of the four highest measured constants, those of Nb₂O₅, SrTa₂O₆, LaLuO₃ and a bismuth borate.", "electronic_dielectric_constant": 4.41, "static_dielectric_constant": 14.6, "mean_born_charges_e": {"In": 3.37, "O": -2.1, "Sn": 4.15, "Zn": 2.23}}, "run_times": ["r²SCAN+rVV10 relaxation, perturbation theory with a field and Allen–Feldman sums in our DFT code (101 atoms): 698 s on 16 vCPUs (AMD EPYC)."]}